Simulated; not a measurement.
{"formula": "IrZn5", "space_group": "Cmmm", "property": "plasma frequency and Fermi velocity", "method": {"name": "r²SCAN", "program": "The DFT code and BoltzTraP2 26.3.1", "known_error": "In our tests on 28 metals, its plasma frequencies missed the measured ones by 13% in the median and were mostly too high, most of all in the magnets Fe and FeSn, at 1.7 and 2.6 times the measured."}, "notes": ["BoltzTraP2 interpolated the bands from 7298 irreducible k-points. The sums over the Fermi surface are at 300 K, without spin–orbit coupling. The plasma frequency is Drude's, unscreened. All electrons are taken to have one mean free path λ, which isn't calculated. Correlations that make electrons heavier are left out."], "values": {"plasma_frequency_eV": 6.32, "rms_fermi_velocity_1e5_m_per_s": 8.48, "resistivity_times_mean_free_path_1e-16_ohm_m2": 10.8, "lowest_plasma_frequency_eV": 5.69, "highest_plasma_frequency_eV": 7.29, "resistivity_times_mean_free_path_along_best_axis_1e-16_ohm_m2": 8.6, "resistivity_times_mean_free_path_along_worst_axis_1e-16_ohm_m2": 12.5}, "structure": {"cell": {"a": 3.802, "b": 11.584, "c": 3.747}, "sites": [["Ir", "2a", 0, 0, 0], ["Zn", "2c", 0.5, 0, 0.5], ["Zn", "4i", 0, 0.3374, 0], ["Zn", "4j", 0, 0.1662, 0.5]], "relaxed_in": "r²SCAN", "starting_structure": "a calculated one from the Alexandria database"}, "ground_state": {"method": "r²SCAN", "program": "dft", "energy_above_hull_meV_per_atom": 67, "magnetic_order": "none"}, "notes_on_the_results": {"notes": ["The plasma frequency is 7.29 eV along a, 5.88 along c and 5.69 along b, with a root mean square of 6.32. On their own k-mesh, these sums have 0.29 states per eV and atom at the Fermi level.", "The resistivity times λ is 8.60 × 10⁻¹⁶ Ω m² along a, 12.4 along c and 12.5 along b, with a harmonic mean of 10.8."]}, "run_times": {"this_property": ["r²SCAN single point with band energies, 6 runs (6 atoms, 540 k-points): from 12 s (bands at 156 k-points) to 24 s (bands at 320 k-points) on 4 vCPUs, summing to 1.9 min.", "r²SCAN single point with band energies, 5 runs (6 atoms, 540 k-points): from 11 s (bands at 1,017 k-points) to 18 s (bands at 2,621 k-points) on 16 vCPUs (AMD EPYC), summing to 76 s.", "BoltzTraP2, band interpolation and Boltzmann transport, 4 runs (6 atoms): from 8 s (4 bands, 1,017 irreducible k-points) to 29 s (4 bands, 2,621 irreducible k-points) on 4 vCPUs (AMD EPYC), summing to 57 s.", "BoltzTraP2, band interpolation and Boltzmann transport (6 atoms, 4 bands, 7,298 irreducible k-points): 4.4 min on 32 vCPUs (AMD EPYC).", "Together these used 2.9 vCPU-hours."]}}